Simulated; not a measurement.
{"property": "core-level binding energies and their shifts (XPS)", "surface": "hydroxylated monoclinic HfO₂(-111), with 2.3 terminal OH and 2.3 bridging OH per nm²", "species": "pyridine (pyridine), adsorbed whole. Its N is bonded to 1 Hf of the surface.", "structure_from": "r²SCAN+rVV10 in our DFT code relaxed it, after a search with a learned potential. It's the lowest structure found in which the adsorbate stays whole, and its reactions, which may lead lower, weren't searched for. In that functional it lies at -1.47 eV from the clean slab and the free adsorbate.", "series": ["Core levels after adsorption of aromatic rings on hydroxylated monoclinic HfO₂(-111), with 2.3 terminal OH and 2.3 bridging OH per nm², changing the ring", "Core levels after adsorption of pyridine on hydroxylated crystalline oxides, changing the oxide", "Core levels after adsorption of pyridine on hydroxylated HfO₂, changing its form and face", "Core levels after adsorption of pyridine on the metals, nitrides and oxides that meet in selective deposition, changing the surface", "Core levels after adsorption of pyridine on monoclinic HfO₂(-111), changing how the surface is ended"], "slab": "The slab was cut from the bulk crystal, with 3 trilayers, of which the lowest is held. Water was split on it, at places that were sought with the learned potential PET-MAD and ranked in r²SCAN+rVV10. Its back has the same ending, which is held too. Here its cell has 17 H, 78 O, 36 Hf, 5 C and N in all, on 1.31 nm², which makes 0.76 of the added species per nm². A terminal OH can lean over to bridge two Hf at almost no change of energy, so an adsorbate can move it. On the like face of ZrO₂ every OH is bridging.", "definition": "A binding energy is the energy that takes one electron out of that atom's core shell, with the other electrons relaxed and the nuclei held, as in the main line of an X-ray photoelectron spectrum (XPS). It counts from the clean face's vacuum level, with the substrate's own lines held where they are on the clean face, as spectra are aligned in practice. A measured spectrum counts from the sample's Fermi level, and so lies several eV lower, so it's the distances between the lines here, the substrate's included, that compare with one. A shift is this line less the other, so that a positive one is a higher binding energy. Its initial-state part is the change in the depth of the shell's Kohn–Sham level without a hole, and its final-state part is the rest, which is negative where the hole is better screened. Satellites, multiplets and vibrations are left out.", "method": "Plane-wave PAW DFT in VASP 6.6.1, in r²SCAN, HSE06 and PBEsol, all on that one structure, with a cutoff of 450 eV, real-space projectors, Gaussian smearing of 0.05 eV, the Γ point, and the Coulomb kernel cut off across the vacuum. The PAW files are H, O, Hf_sv_GW, C and N_GW. Each energy is the difference of two self-consistent total energies, with and without the hole (ΔSCF). The hole is spherical and has no spin, and the rest of the core is frozen. The runs have no spin. The electron leaves the slab. Our own classical correction turns the thin slab, with a hole in every cell, into a thick solid with one hole. It treats the hole as a charge in a layered dielectric (after Komsa and Pasquarello, Phys. Rev. Lett. 110, 095505, 2013), whose permittivity is the slab's own answer to a field in r²SCAN. With a hole the bands' fillings are held, with few or no empty bands, so VASP's warnings of too few bands and of their order are expected. The energy is minimised until a step gains under 3 meV, or for at most 16 steps (twice, if those still gain over 30), in PBEsol from the ground state's orbitals, and then in each other functional from the last one's. That aims at the state which grows out of the ground state, though where the hole pulls an empty level down, electrons can drift into it. Charges are Bader's, from critic2, and count the hole's own. They're only a rough guide to a shift, since a hole makes its atom's basin swell, and the border between two atoms of one element moves easily. So a species' gain of Bader electrons overstates what the hole draws from the slab, most of all where its atom is bonded to the surface. A bond here is a distance within about 0.4 Å of the sum of two covalent radii.", "scale": "The calculation gives only differences, so each functional is made to match one measured line of each element, which no shift depends on: N 1s at 405.52 eV in NH3 gas (as given by Jana and Herbert, 2023); C 1s at 290.84 eV in CH4 gas (as given by Wang and Chong, 2025); Hf 4f7/2 at 14.2 eV from the Fermi level in hafnium (as given by the X-Ray Data Booklet), with HSE06 made to match r²SCAN on HfCl4 gas instead; O 1s at 539.9 eV in H2O gas (as given by Ozaki et al., 2016). ", "known_errors": "Our lab check was on OH, water and small molecules on oxides, half of them on TiO₂. r²SCAN missed 14 measured shifts between two lines of one element in one sample by 0.30 eV on average, or 11% of their mean size (HSE06 by 0.31 eV and PBEsol by 0.29 eV), and by 1.1 at most, and had the right sign in 14 of the 14 of 0.2 eV or more. It missed 4 distances between lines of unlike elements by 0.34 eV on average, or 0.16% (HSE06 by 0.26 eV and PBEsol by 0.53 eV), and by 0.5 at most. That met our own marks. It had no case like this one, with such a species on this sort of substrate, so these values' errors may be larger. A transition metal's own line in a compound is less sure: r²SCAN missed 6 measured shifts of Ti, Cr, Fe and Co between gases by 0.45 eV on average, or 18% (HSE06 by 0.30 eV). The scale of Hf is set in a metallic crystal, and carries over to other materials less well. On such scales r²SCAN's binding energies of gases were off from measurements by -0.1 to +0.1 eV for Sn, -1.2 to -0.3 eV for Ti, -1.1 to -0.3 eV for Cr, +0.3 to +0.4 eV for Fe and +0.2 to +0.9 eV for Co (at most 0.3%), and no other element was tested. A distance between such a line and another element's has that error too, and shifts between like compounds should be surer. On the molecules by which we chose the PAW files, r²SCAN's shifts differed on average from those of all-electron PySCF, whose whole core relaxes, by 0.04 eV for N (1%; 8 molecules; 0.02 eV in the final-state part alone), 0.05 eV for C (1%; 10 molecules; 0.03 eV in the final-state part alone), 0.04 eV for Hf (2%; 3 molecules; 0.25 eV in the final-state part alone) and 0.03 eV for O (2%; 8 molecules; 0.05 eV in the final-state part alone). In tests on a few insulators and semiconductors, a line moved by 0.03 eV on average and 0.16 at most with the holes twice as far apart, at the same coverage (21 holes, in PBEsol); by 0.03 eV on average and 0.10 at most with a thicker slab (9 holes, in PBEsol); by 0.01 eV on average and 0.08 at most with a finer k-mesh (15 holes, in PBEsol); by 0.03 eV on average and 0.13 at most with a cutoff of 600 eV and exact projectors (9 holes, in r²SCAN). Between our thin slabs of one compound, the distance of the substrate's own lines from each other varies by up to about 0.4 eV (0.7 in SrTiO₃). No shift of a surface species from a free molecule was checked against measurements, and such a one also has the error of the face's vacuum level. The lines are for this coverage, and include the field of the species in the other cells. In three PBEsol tests outside metals, a quarter of the coverage moved a line by 0.14 to 0.37 eV, or 14 to 27% of the species' change to the vacuum level. A line also depends on its structure: bonds 0.02 Å shorter moved one molecule's Hf 4f by 0.22 eV.", "substrate": {"about": "Its own lines are of a hole on one atom near the clean slab's middle, which is only 5 Å under its outermost atoms, moved by their initial-state shifts to the mean of that element's atoms there.", "binding_energy_eV": {"Hf 4f7/2": {"r²SCAN": 21.33, "HSE06": 21.31, "PBEsol": 20.97}, "O 1s": {"r²SCAN": 535.2, "HSE06": 535.2, "PBEsol": 535.35}}, "standard_deviation_of_those_atoms'_levels_in_r²SCAN_eV": {"Hf": 0.05, "O": 0.21}, "electronic_permittivity_in_the_slab's_middle_in_r²SCAN": 4.5, "change_of_the_vacuum_level_from_the_clean_face's_in_r²SCAN_eV": -0.95}, "lines": [{"line": "N 1s", "atom": "N1", "which_is": "N in pyridine, bonded to 2 C, and to Hf of the surface", "atoms_like_it_with_itself": 1, "bond_lengths_ang": {"C": [1.34, 1.35], "surface Hf": [2.41]}, "height_over_the_clean_face's_outermost_heavy_atom_ang": 0.7, "binding_energy_eV": {"r²SCAN": 405.13, "HSE06": 405.22, "PBEsol": 405.18}, "shifts": [{"from": "free pyridine's N bonded to 2 C", "eV": {"r²SCAN": 0.55, "HSE06": 0.6, "PBEsol": 0.5}, "initial-state_part_in_r²SCAN_eV": 1.96, "final-state_part_in_r²SCAN_eV": -1.41}], "in_r²SCAN": {"bader_charge_without_and_with_the_hole_e": [-1.36, -1.21], "species'_gain_of_bader_electrons_with_the_hole": 0.15, "correction_for_the_hole's_images_already_included_eV": 2.81}}, {"line": "C 1s", "atom": "C2", "which_is": "C in pyridine, bonded to H, N and C", "atoms_like_it_with_itself": 2, "bond_lengths_ang": {"H": [1.08], "N": [1.35], "C": [1.38]}, "height_over_the_clean_face's_outermost_heavy_atom_ang": 1.4, "binding_energy_eV": {"r²SCAN": 291.36, "HSE06": 291.46, "PBEsol": 291.35}, "shifts": [{"from": "free pyridine's C bonded to H, N and C", "eV": {"r²SCAN": 0.02, "HSE06": 0.06, "PBEsol": -0.04}, "initial-state_part_in_r²SCAN_eV": 1.22, "final-state_part_in_r²SCAN_eV": -1.2}], "in_r²SCAN": {"bader_charge_without_and_with_the_hole_e": [0.48, -0.72], "species'_gain_of_bader_electrons_with_the_hole": 0.12, "correction_for_the_hole's_images_already_included_eV": 2.86}}, {"line": "C 1s", "atom": "C3", "which_is": "C in pyridine, bonded to H and 2 C", "atoms_like_it_with_itself": 3, "bond_lengths_ang": {"H": [1.08], "C": [1.38, 1.39]}, "height_over_the_clean_face's_outermost_heavy_atom_ang": 2.7, "binding_energy_eV": {"r²SCAN": 290.78, "HSE06": 290.85, "PBEsol": 290.81}, "shifts": [{"from": "free pyridine's C bonded to H and 2 C (the one at 290.70 eV in r²SCAN, 1.39 and 1.39 Å from its heavy neighbours)", "eV": {"r²SCAN": 0.08, "HSE06": 0.11, "PBEsol": 0.0}, "initial-state_part_in_r²SCAN_eV": 1.16, "final-state_part_in_r²SCAN_eV": -1.08}], "in_r²SCAN": {"bader_charge_without_and_with_the_hole_e": [0.04, -1.26], "species'_gain_of_bader_electrons_with_the_hole": 0.14, "range_of_the_like_atoms'_initial-state_shifts_from_this_one_eV": [-0.05, 0.32], "correction_for_the_hole's_images_already_included_eV": 2.91}}, {"line": "Hf 4f7/2", "atom": "Hf4", "which_is": "surface Hf bonded to 6 O, and to N of the species", "atoms_like_it_with_itself": 1, "bond_lengths_ang": {"O": [2.05, 2.08, 2.14, 2.16, 2.21, 2.23], "species N": [2.41]}, "height_over_the_clean_face's_outermost_heavy_atom_ang": -1.6, "binding_energy_eV": {"r²SCAN": 21.53, "HSE06": 21.53, "PBEsol": 21.16}, "shifts": [{"from": "the substrate's own line", "eV": {"r²SCAN": 0.2, "HSE06": 0.22, "PBEsol": 0.19}, "initial-state_part_in_r²SCAN_eV": 0.13, "final-state_part_in_r²SCAN_eV": 0.07}], "in_r²SCAN": {"bader_charge_without_and_with_the_hole_e": [2.67, 2.8], "correction_for_the_hole's_images_already_included_eV": 2.4}}], "agreement_of_the_functionals": {"shifts_whose_sign_they_agree_on": 2, "shifts_whose_sign_they_disagree_on": 0, "other_shifts_within_0.1_eV_of_zero_in_one_or_more": 2, "their_mean_span": "0.09 eV, or 41% of the shifts' mean size"}, "clean_face's_top_atoms'_binding_energies_in_r²SCAN_eV": ["Hf bonded to 7 O, 1.9 Å deep: 21.28", "Hf bonded to 7 O, 2.2 Å deep: 21.59", "Hf bonded to 6 O, 1.9 Å deep: 21.52"], "structure": {"about": "In Å, with z along the outward normal. The atoms with lines are numbered, and the rest of the species and the slab's nearest atoms follow.", "cell_ang": [[11.87, 0.0, 0.0], [-4.945, 11.033, 0.0], [0.0, 0.0, 25.0]], "atoms": ["N1 0.00 0.00 0.00", "C2 0.44 -1.08 0.67", "C3 -0.05 -1.44 1.91", "Hf4 0.66 0.17 -2.31", "C -1.03 -0.65 2.50", "C -1.48 0.47 1.83", "C -0.94 0.76 0.58", "H -1.44 -0.91 3.47", "H -2.24 1.11 2.23", "H -1.26 1.63 0.02", "H 1.20 -1.66 0.17", "H 0.34 -2.32 2.40", "O 1.92 1.75 -2.68", "O 1.66 -0.79 -3.86", "O -1.11 0.21 -3.52", "O 2.44 -0.62 -1.39", "O -0.42 2.09 -1.93", "O -0.27 -1.82 -2.14", "H -1.82 -2.07 -0.22", "H 2.94 0.13 -0.97", "O -3.24 3.06 -1.37", "H -2.72 3.83 -1.00", "Hf -2.20 2.04 -2.99", "O 2.18 -3.24 -2.45", "Hf 3.40 -1.64 -2.98", "O -2.62 -1.99 -0.75", "Hf -2.33 -1.41 -2.69", "Hf 0.83 3.59 -2.68", "O -3.41 0.44 -2.47", "O 0.56 0.77 -5.85"]}, "run_times": ["the ground state of a slab in VASP, in PBEsol and then r²SCAN and then HSE06, with its answer to a field (137 atoms): 4,421 s on 16 vCPUs (Intel Xeon).", "a core hole of a slab in VASP, in PBEsol and then r²SCAN and then HSE06, 4 runs (137 atoms): 2,223 to 2,395 s each on 16 vCPUs (AMD EPYC, Intel Xeon)."]}